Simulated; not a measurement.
{"formula": "InGa2As3", "space_group": "Cc", "property": "point defect", "of": {"defect": "interstitial Ga"}, "method": {"name": "r²SCAN+rVV10 supercell at one k-point, searched from several starting structures in PBEsol, corrected for its size, and set against HSE06's band edges", "program": "VASP 6.6.1, with our DFT code for the band edges and the permittivity, and pydefect 0.10.1 for the correction", "known_error": "This sort of defect wasn't checked systematically, but donors' levels deeper than 0.1 eV were 0.4 eV from measured ones on average, and anion vacancies' 0.6 eV; formation energies were 0.5 eV off for Schottky and Frenkel pairs, nearly all in halides, and a like calculation of neutral oxygen vacancies was 0.8 eV off."}, "notes": ["Charges from +3 to +1 were calculated, in a supercell of 48 atoms whose images lie 10.8 Å apart. There, at one mean-value k-point, away from Γ, VASP relaxed eight defect structures with PBEsol, and then, with r²SCAN+rVV10, the best at each charge that the defect held. A relaxation stops, often at its first step in the second functional, once it is predicted to gain under 4 meV more in the first or 8 meV in the second, and that gain is counted. One that runs out of steps may have up to 50 meV left. The size correction (after Kumagai and Oba) uses a static permittivity of 14.3 to 14.4 by axis.", "Only its likeliest places were calculated, so a lower one may have been missed. Only the nearest neighbours are listed, so longer bonds may be left out."], "caution": "Some of these results are doubtful; see the notes after them.", "structure": {"cell": {"a": 7.085, "b": 12.295, "c": 7.073, "beta": 109.27}, "sites": [["In", "4a", 0, 0.086, 0], ["Ga", "4a", 0.0003, 0.417, -0.0001], ["Ga", "4a", 0.4992, 0.246, -0.0006], ["As", "4a", 0.364, 0.4071, 0.1102], ["As", "4a", 0.3675, 0.2399, 0.6302], ["As", "4a", 0.3918, 0.0817, 0.1321]], "relaxed_in": "r²SCAN+rVV10", "starting_structure": "a calculated one from the Alexandria database"}, "values": {"host_band_gap_eV": 1.01, "stable_charges": [1, 0], "further_charges_may_be_stable": true, "transition_levels": [{"charges": "+1/0", "above_valence_band_eV": 1.0, "below_conduction_band_eV": 0.0, "kind": "shallow donor"}], "formation_energy_with_fermi_level_at_valence_band_top_eV": {"+3": 2.16, "+2": 1.96, "+1": 1.96, "0": 2.96}, "formation_energy_with_fermi_level_in_mid_gap_eV": 2.46, "growth_for_these_energies": {"favours_the_defect": "most", "chemical_potentials_from_elements_at_0_K_eV": {"Ga": -0.16}, "in_equilibrium_with": ["the phases into which the crystal would decompose, in its place", "elemental In", "solid GaAs from the Materials Project", "solid InAs from the Materials Project"]}, "opposite_growth": {"chemical_potentials_from_elements_at_0_K_eV": {"Ga": -0.88}, "in_equilibrium_with": ["the phases into which the crystal would decompose, in its place", "elemental As", "solid GaAs from the Materials Project"], "adds_to_formation_energy_eV": 0.72}}, "ground_state": {"method": "r²SCAN+rVV10", "program": "our DFT code", "energy_above_hull_meV_per_atom": 11, "magnetic_order": "none"}, "notes_on_the_results": {"notes": ["Aligned by the mean electrostatic potential, HSE06's valence-band top lies 0.15 eV below r²SCAN+rVV10's, and its conduction-band bottom 0.23 eV above r²SCAN+rVV10's, whose gap is 0.63 eV with the supercell's settings. Unless it is said below, a deep level stays put while those edges move, so its depth changes by that edge's shift.", "The level (+1/0) is shallow: no supercell had that charge, and a hydrogen-like model with a calculated band mass of 0.063 free-electron masses binds it by under 0.01 eV.", "At a charge of +1, it has 2 Ga at 2.67 Å, 2 In at 2.77 Å and 6 As at 2.85 to 3.08 Å.", "At a charge of +3 it or the atoms near it can rearrange, but the best such structure that was found misses being stable by 0.21 eV where it comes nearest: it has 4 As at 2.48 to 2.56 Å, 1 In at 2.96 Å and 2 Ga at 3.01 Å.", "These energies put the crystal 11 meV per atom above its competing phases of other formulas, which is within the functional's error, so it is taken as level with them, which narrows the chemical potentials' range or fixes them. From its element at 0 K, whatever else that would form, it costs 0.16 eV less.", "No run was made at a charge of 0, so a deeper state there isn't ruled out. No run was made at a negative charge, since the search stops where PBEsol shows no level of the defect's own for more electrons, so such a state isn't ruled out. Not every starting structure settled in the search for a distortion that traps an electron at a charge of +3, so a lower state at a charge of +2 may have been missed.", "The remaining notes are on the crystal's structure and ground state.", "At its size, the gap in r²SCAN+rVV10 is typically 20 to 40% too narrow, by our tests, and can be under half the real one."]}, "run_times": {"this_property": ["Our DFT code, r²SCAN single point, 2 runs (12 atoms): 11 s (36 k-points) and 29 s (135 k-points) on 4 vCPUs (AMD EPYC).", "Our DFT code, r²SCAN single point with band energies (12 atoms, 100 k-points, bands at 150 k-points): 32 s on 16 vCPUs (AMD EPYC).", "Our DFT code, r²SCAN single point with band energies, 2 runs (12 atoms): 19 s (4×4×4 k-mesh, bands at 4 k-points) and 25 s (100 k-points, bands at 5 k-points) on 4 vCPUs (AMD EPYC).", "Our DFT code, HSE06 single point with band energies (12 atoms, 4×4×4 k-mesh, bands at 2 k-points): 3.1 min on 16 vCPUs (AMD EPYC).", "Our DFT code, r²SCAN DFPT Γ-point phonons, permittivity and Born charges with their ground state (12 atoms, 135 k-points, further k-points of its own for the field's response): 3.8 min on 16 vCPUs (AMD EPYC).", "pydefect, finite-size charge corrections, 11 runs: 2 to 4 s each on 4 vCPUs, summing to 25 s.", "Its runs, timed or not, include those on the perfect crystal, and any on an element, but not those behind its hull of competing phases."]}}